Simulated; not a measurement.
{"formula": "ScFe3B2", "space_group": "P6/mmm", "property": "electric field gradients and quadrupole couplings", "method": {"name": "r²SCAN", "program": "dft", "known_error": "In our tests on 74 crystals, none a known magnet or with a U, 83 quadrupole couplings lay typically 10% from the measured ones, but small ones can be far off, and in four salts with nearly degenerate d orbitals Fe's Mössbauer splittings were mostly 1.6 to 3 times too large."}, "notes": ["The gradients are for atoms at rest. Vzz is the tensor's principal value of largest size. A coupling is the size of eQVzz/h, for the isotope's tabulated quadrupole moment Q (Stone, IAEA, INDC(NDS)-0833, 2021).", "The gradients are those of the magnetic state, whose order, uneven filling of the orbitals or slight distortion can give a site a gradient or an asymmetry that the structure's symmetry forbids. Where it makes a site's atoms differ, the largest is given. An NQR line leaves out the hyperfine field of that order, which would split it.", "The remaining notes are on the crystal's structure and ground state.", "r²SCAN puts the magnetic metals Cr, Fe and Co too low in energy beside many of their compounds, so one that has been made can seem unstable, most of all where that element is among its competing phases.", "r²SCAN can give a metal moments that are too large, or that the real one lacks, and can choose the wrong order."], "caution": "Some of these results are doubtful; see the notes after them.", "values": {"sites": {"Sc": {"Vzz_1e21_V_per_m2": -0.42, "asymmetry": 0.0, "isotope": "45Sc", "quadrupole_coupling_size_MHz": 2.24, "highest_NQR_line_MHz": 0.481}, "Fe": {"Vzz_1e21_V_per_m2": -6.0, "asymmetry": 0.14}, "B": {"Vzz_1e21_V_per_m2": -0.97, "asymmetry": 0.0, "Vzz_axis": "along c", "isotope": "11B", "quadrupole_coupling_size_MHz": 0.954, "highest_NQR_line_MHz": 0.477}}}, "structure": {"cell": {"a": 4.84, "c": 3.163}, "sites": [["Sc", "1a", 0, 0, 0], ["Fe", "3g", 0.5, 0, 0.5], ["B", "2c", "1/3", "2/3", 0]], "relaxed_in": "r²SCAN", "starting_structure": "a calculated one, made by putting other elements into a structure from the Materials Project or the Crystallography Open Database and relaxing it with the learned potential PET-OMat"}, "ground_state": {"method": "r²SCAN", "program": "dft", "energy_above_hull_meV_per_atom": 158, "magnetic_order": "ferromagnetic", "kind_of_order_is_decided_in_this_method": false}, "notes_on_the_results": {"notes": ["By Löwdin's projections, B's p orbital along the axis of Vzz holds 1.02 electrons, and the two across it 0.91 each on average. These counts move charge from anions to cations, so they compare only between sites with like neighbours, and to about 0.03 electron. In our tests an imbalance of under 0.2 electron followed the gradient poorly.", "At Sc and Fe, a coarser mesh of k-points may change the gradient by up to a quarter, or by 0.04 × 10²¹ V/m² where it is small.", "The remaining notes are on the crystal's structure and ground state.", "The magnetic order is undecided, since the lowest states are too close to rank with confidence."]}, "run_times": {"this_property": ["r²SCAN single point with electric field gradients (6 atoms, 7,514 k-points, spin-polarised): 30 s on 16 vCPUs (AMD EPYC).", "r²SCAN single point with electric field gradients (6 atoms, 3,380 k-points, spin-polarised): 54 s on 4 vCPUs (Intel Xeon).", "r²SCAN single point (6 atoms, 1,600 k-points, spin-polarised): 36 s on 4 vCPUs (AMD EPYC).", "Together these used 14 vCPU-minutes."]}}